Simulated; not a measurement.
{"material": "β-Al₀.₂₅In₀.₂₅Ga₁.₅O₃/β-Al₀.₅In₀.₅GaO₃ on β-Ga₂O₃(010)", "family": "junctions of β-Ga₂O₃'s alloys", "design": {"substrate": "beta-Ga2O3", "face": "010", "first": "beta-Al0.25In0.25Ga1.5O3", "second": "beta-Al0.5In0.5GaO3"}, "junction": "β-Al₀.₂₅In₀.₂₅Ga₁.₅O₃/β-Al₀.₅In₀.₅GaO₃ on β-Ga₂O₃(010)", "structure": "β-gallia", "substrate": "β-Ga₂O₃", "face": "(010)", "method": {"program": "dft", "version": "0.2.0 for most permittivities and relaxations of superlattices", "settings": "PAW at 520 eV. Each layer is relaxed in r²SCAN as a strained bulk crystal. Its band edges are those of a dielectric-dependent hybrid, which is PBE0 with its share of exact exchange set once to the inverse of the layer's electronic permittivity in r²SCAN. r²SCAN adds the shifts from a finer k-mesh and from spin–orbit coupling. The potentials at the atoms of an r²SCAN superlattice line up the two layers, whose middles are held while the interfaces relax, and the barriers are the mean of its two interfaces'."}, "check_against_measurements": {"summary": "The barrier for electrons was compared with 10 measured junctions of β-(Al,Ga)₂O₃ on β-Ga₂O₃ (Bhuiyan et al., 2020, 2021 and 2023; Wakabayashi et al., 2018), each a valence offset from photoemission plus measured gaps, with up to 52% Al, which was rounded to eighths. Its mean error was 0.07 eV in a value and 0.12 eV in a change between two junctions, but nine of the ten come from one laboratory and are uncertain by 0.15 to 0.2 eV, and four are on (100), which isn't offered here since its calculated value depends by up to 0.2 eV on where the alloy's cell is cut. The barrier for holes, on which the type of alignment rests, failed its check, and the face's effect, alloys with In or more Al, other substrates and the gaps are unchecked.", "properties": {"barrier for electrons": {"bar": "met", "least_change_taken_as_resolved": "0.2 eV"}}, "failed": {"barrier for holes": "an error in a change of 0.133 eV, against a bar of 0.06 and 0.125 for predicting no change"}}, "warnings": "An alloy is one small ordered cell, the interfaces are undoped, and the atoms don't vibrate. Whether a layer could be grown, or would relax its strain, separate or take another structure, is untested.", "definitions": "The barrier for electrons is the second layer's conduction edge less the first's, and that for holes is the first's valence edge less the second's. Of the four methods, the last is the result, and the only one that the check against measurements speaks of. The substrate only sets the lattice in the plane. Strain is positive under tension, against a lattice that in an alloy is interpolated linearly between calculated ones.", "barriers_from_the_first_layer_into_the_second_eV": {"r²SCAN": {"electrons": -0.101, "holes": -0.224}, "HSE06": {"electrons": -0.133, "holes": -0.236}, "dielectric-dependent hybrid": {"electrons": -0.12, "holes": -0.206}, "that hybrid with spin–orbit coupling": {"electrons": -0.12, "holes": -0.205}}, "calculated_alignment": "straddling (type I)", "layers": [{"material": "β-Al₀.₂₅In₀.₂₅Ga₁.₅O₃", "is_an_ordered_model_of_an_alloy": true, "strains_along_the_cell_vectors_in_the_plane_percent": [-0.5, -1.02], "principal_strains_in_the_plane_percent": [-1.34, -0.37], "strain_along_the_growth_percent": 0.46, "mean_bonds_A": {"In–O": 2.131, "Ga–O": 2.003, "Al–O": 1.948, "Ga–O in tetrahedra": 1.842}, "electronic_permittivity_r2scan": 3.69, "share_of_exact_exchange": 0.271, "orbitals_of_the_edges_r2scan": {"valence": {"O 2p": 0.985, "Ga 3d": 0.011}, "conduction": {"O 2s": 0.306, "O 2p": 0.038, "In 5s": 0.12, "Ga 4s": 0.487, "Ga 4p": 0.011, "Al 3s": 0.038}}, "gap_eV": {"r²SCAN": 2.966, "HSE06": 4.083, "dielectric-dependent hybrid": 5.015, "that hybrid with spin–orbit coupling": 5.016}, "structure_before_relaxing_A": {"symbols": ["O", "O", "O", "O", "O", "O", "O", "O", "O", "O", "O", "O", "In", "Ga", "Ga", "Al", "Ga", "Ga", "Ga", "Ga"], "cell": [[5.809, 0.0, 0.0], [-2.925066, 11.899769, 0.0], [0.0, 0.0, 3.08582]], "positions": [[0.156354, 1.963462, 0.0], [2.764431, 2.05866, 0.0], [0.04208, 5.902285, 0.0], [2.841854, 5.997484, 0.0], [0.119503, 9.841109, 0.0], [2.72758, 9.936307, 0.0], [4.304387, 0.047599, 1.54291], [1.582036, 3.891225, 1.54291], [4.190113, 3.986423, 1.54291], [-1.306179, 7.913346, 1.54291], [1.301898, 8.008545, 1.54291], [-1.420453, 11.85217, 1.54291], [2.990452, 4.045922, 0.0], [-0.106518, 7.853848, 0.0], [1.356015, 1.903963, 1.54291], [1.527919, 9.995806, 1.54291], [4.354899, 1.070979, 0.0], [-1.470965, 10.82879, 0.0], [-0.008432, 4.878905, 1.54291], [2.892366, 7.020864, 1.54291]]}, "structure_after_relaxing_A": {"symbols": ["O", "O", "O", "O", "O", "O", "O", "O", "O", "O", "O", "O", "In", "Ga", "Ga", "Al", "Ga", "Ga", "Ga", "Ga"], "cell": [[5.809, 0.0, 0.0], [-2.925066, 11.899769, 0.0], [0.0, 0.0, 3.084163]], "positions": [[0.108369, 1.820526, 0.0], [2.705071, 1.898684, 0.0], [0.097661, 5.990014, 0.0], [2.887297, 6.192791, 0.0], [0.155158, 9.88106, 0.0], [2.656668, 9.942785, 0.0], [4.295977, -0.058725, 1.542082], [1.487696, 3.821811, 1.542082], [4.365185, 3.966412, 1.542082], [-1.253187, 8.006634, 1.542082], [1.317648, 8.125497, 1.542082], [-1.466552, 11.758752, 1.542082], [2.988538, 4.06399, 0.0], [-0.062183, 7.920304, 0.0], [1.283253, 1.776055, 1.542082], [1.506962, 10.015277, 1.542082], [4.30332, 0.946083, 0.0], [-1.503131, 10.758053, 0.0], [0.044103, 4.976214, 1.542082], [2.921489, 7.195474, 1.542082]]}}, {"material": "β-Al₀.₅In₀.₅GaO₃", "is_an_ordered_model_of_an_alloy": true, "strains_along_the_cell_vectors_in_the_plane_percent": [-0.99, -2.02], "principal_strains_in_the_plane_percent": [-2.65, -0.72], "strain_along_the_growth_percent": 1.16, "mean_bonds_A": {"In–O": 2.128, "Al–O": 1.963, "Ga–O in tetrahedra": 1.84}, "electronic_permittivity_r2scan": 3.62, "share_of_exact_exchange": 0.276, "orbitals_of_the_edges_r2scan": {"valence": {"O 2p": 0.985, "Ga 3d": 0.01}, "conduction": {"O 2s": 0.281, "O 2p": 0.092, "In 5s": 0.213, "In 5p": 0.013, "Al 3s": 0.073, "Ga 4s": 0.316, "Ga 4p": 0.01}}, "gap_eV": {"r²SCAN": 2.641, "HSE06": 3.714, "dielectric-dependent hybrid": 4.69, "that hybrid with spin–orbit coupling": 4.691}, "structure_before_relaxing_A": {"symbols": ["O", "O", "O", "O", "O", "O", "O", "O", "O", "O", "O", "O", "In", "In", "Al", "Al", "Ga", "Ga", "Ga", "Ga"], "cell": [[5.809, 0.0, 0.0], [-2.925066, 11.899769, 0.0], [0.0, 0.0, 3.131851]], "positions": [[0.156354, 1.963462, 0.0], [2.764431, 2.05866, 0.0], [0.04208, 5.902285, 0.0], [2.841854, 5.997484, 0.0], [0.119503, 9.841109, 0.0], [2.72758, 9.936307, 0.0], [4.304387, 0.047599, 1.565926], [1.582036, 3.891225, 1.565926], [4.190113, 3.986423, 1.565926], [-1.306179, 7.913346, 1.565926], [1.301898, 8.008545, 1.565926], [-1.420453, 11.85217, 1.565926], [2.990452, 4.045922, 0.0], [-0.106518, 7.853848, 0.0], [1.356015, 1.903963, 1.565926], [1.527919, 9.995806, 1.565926], [4.354899, 1.070979, 0.0], [-1.470965, 10.82879, 0.0], [-0.008432, 4.878905, 1.565926], [2.892366, 7.020864, 1.565926]]}, "structure_after_relaxing_A": {"symbols": ["O", "O", "O", "O", "O", "O", "O", "O", "O", "O", "O", "O", "In", "In", "Al", "Al", "Ga", "Ga", "Ga", "Ga"], "cell": [[5.809, 0.0, 0.0], [-2.925066, 11.899769, 0.0], [0.0, 0.0, 3.135835]], "positions": [[0.190585, 1.823605, 0.0], [2.680949, 1.862334, 0.0], [0.062675, 5.76862, 0.0], [2.821259, 6.131149, 0.0], [0.202985, 10.037435, 0.0], [2.693349, 10.076164, 0.0], [4.340293, 0.046621, 1.567917], [1.477548, 3.692052, 1.567917], [4.28986, 3.853941, 1.567917], [-1.405926, 8.045828, 1.567917], [1.406386, 8.207717, 1.567917], [-1.456359, 11.853148, 1.567917], [2.943227, 3.998786, 0.0], [-0.059293, 7.900984, 0.0], [1.302342, 1.763107, 1.567917], [1.581592, 10.136662, 1.567917], [4.345082, 1.014422, 0.0], [-1.461148, 10.885347, 0.0], [0.007093, 4.787312, 1.567917], [2.876841, 7.112457, 1.567917]]}}], "superlattice": {"thicknesses_A": {"β-Al₀.₂₅In₀.₂₅Ga₁.₅O₃": 10.8, "β-Al₀.₅In₀.₅GaO₃": 11.0}, "atoms_held": [2, 5, 9, 12, 16, 19, 22, 25, 29, 32, 36, 39, 44, 47, 50, 53, 58, 61, 64, 67, 71, 74, 78, 81, 85, 88, 93, 96, 100, 103, 107, 110, 113, 116, 121, 124, 127, 130, 135, 138], "structure_before_relaxing_A": {"symbols": ["O", "O", "O", "O", "O", "O", "O", "O", "O", "O", "O", "O", "O", "O", "O", "O", "O", "O", "O", "O", "O", "O", "O", "O", "O", "O", "O", "O", "O", "O", "O", "O", "O", "O", "O", "O", "O", "O", "O", "O", "O", "O", "In", "In", "In", "In", "Ga", "Ga", "Ga", "Ga", "Ga", "Ga", "Al", "Al", "Al", "Al", "Ga", "Ga", "Ga", "Ga", "Ga", "Ga", "Ga", "Ga", "Ga", "Ga", "Ga", "Ga", "Ga", "Ga", "O", "O", "O", "O", "O", "O", "O", "O", "O", "O", "O", "O", "O", "O", "O", "O", "O", "O", "O", "O", "O", "O", "O", "O", "O", "O", "O", "O", "O", "O", "O", "O", "O", "O", "O", "O", "O", "O", "O", "O", "O", "O", "In", "In", "In", "In", "In", "In", "In", "Al", "Al", "Al", "Al", "Al", "Al", "Al", "Ga", "Ga", "Ga", "Ga", "Ga", "Ga", "Ga", "Ga", "Ga", "Ga", "Ga", "Ga", "Ga", "Ga"], "cell": [[5.809, 0.0, 0.0], [-2.925066, 11.899769, 0.0], [0.0, 0.0, 21.769993]], "positions": [[0.108369, 1.820526, -0.0], [0.108369, 1.820526, 3.084163], [0.108369, 1.820526, 6.168326], [0.108369, 1.820526, 9.252489], [2.705071, 1.898684, 3.084163], [2.705071, 1.898684, 6.168326], [2.705071, 1.898684, 9.252489], [0.097661, 5.990014, -0.0], [0.097661, 5.990014, 3.084163], [0.097661, 5.990014, 6.168326], [0.097661, 5.990014, 9.252489], [2.887297, 6.192791, 3.084163], [2.887297, 6.192791, 6.168326], [2.887297, 6.192791, 9.252489], [0.155158, 9.88106, -0.0], [0.155158, 9.88106, 3.084163], [0.155158, 9.88106, 6.168326], [0.155158, 9.88106, 9.252489], [2.656668, 9.942785, 3.084163], [2.656668, 9.942785, 6.168326], [2.656668, 9.942785, 9.252489], [1.370911, 11.841044, 1.542082], [1.370911, 11.841044, 4.626245], [1.370911, 11.841044, 7.710408], [1.487696, 3.821811, 1.542082], [1.487696, 3.821811, 4.626245], [1.487696, 3.821811, 7.710408], [1.487696, 3.821811, 10.794571], [4.365185, 3.966412, 1.542082], [4.365185, 3.966412, 4.626245], [4.365185, 3.966412, 7.710408], [-1.253187, 8.006634, 1.542082], [-1.253187, 8.006634, 4.626245], [-1.253187, 8.006634, 7.710408], [-1.253187, 8.006634, 10.794571], [1.317648, 8.125497, 1.542082], [1.317648, 8.125497, 4.626245], [1.317648, 8.125497, 7.710408], [-1.466552, 11.758752, 1.542082], [-1.466552, 11.758752, 4.626245], [-1.466552, 11.758752, 7.710408], [-1.466552, 11.758752, 10.794571], [2.988538, 4.06399, -0.0], [2.988538, 4.06399, 3.084163], [2.988538, 4.06399, 6.168326], [2.988538, 4.06399, 9.252489], [-0.062183, 7.920304, 3.084163], [-0.062183, 7.920304, 6.168326], [-0.062183, 7.920304, 9.252489], [1.283253, 1.776055, 1.542082], [1.283253, 1.776055, 4.626245], [1.283253, 1.776055, 7.710408], [1.506962, 10.015277, 1.542082], [1.506962, 10.015277, 4.626245], [1.506962, 10.015277, 7.710408], [1.506962, 10.015277, 10.794571], [4.30332, 0.946083, -0.0], [4.30332, 0.946083, 3.084163], [4.30332, 0.946083, 6.168326], [4.30332, 0.946083, 9.252489], [-1.503131, 10.758053, 3.084163], [-1.503131, 10.758053, 6.168326], [-1.503131, 10.758053, 9.252489], [0.044103, 4.976214, 1.542082], [0.044103, 4.976214, 4.626245], [0.044103, 4.976214, 7.710408], [2.921489, 7.195474, 1.542082], [2.921489, 7.195474, 4.626245], [2.921489, 7.195474, 7.710408], [2.921489, 7.195474, 10.794571], [0.190585, 1.823605, 12.362488], [0.190585, 1.823605, 15.498323], [0.190585, 1.823605, 18.634158], [2.680949, 1.862334, 12.362488], [2.680949, 1.862334, 15.498323], [2.680949, 1.862334, 18.634158], [2.680949, 1.862334, 0.0], [0.062675, 5.76862, 12.362488], [0.062675, 5.76862, 15.498323], [0.062675, 5.76862, 18.634158], [2.821259, 6.131149, 12.362488], [2.821259, 6.131149, 15.498323], [2.821259, 6.131149, 18.634158], [2.821259, 6.131149, 0.0], [0.202985, 10.037435, 12.362488], [0.202985, 10.037435, 15.498323], [0.202985, 10.037435, 18.634158], [2.693349, 10.076164, 12.362488], [2.693349, 10.076164, 15.498323], [2.693349, 10.076164, 18.634158], [2.693349, 10.076164, 0.0], [4.340293, 0.046621, 10.79457], [4.340293, 0.046621, 13.930405], [4.340293, 0.046621, 17.06624], [4.340293, 0.046621, 20.202075], [1.477548, 3.692052, 13.930405], [1.477548, 3.692052, 17.06624], [1.477548, 3.692052, 20.202075], [4.28986, 3.853941, 10.79457], [4.28986, 3.853941, 13.930405], [4.28986, 3.853941, 17.06624], [4.28986, 3.853941, 20.202075], [-1.405926, 8.045828, 13.930405], [-1.405926, 8.045828, 17.06624], [-1.405926, 8.045828, 20.202075], [1.406386, 8.207717, 10.79457], [1.406386, 8.207717, 13.930405], [1.406386, 8.207717, 17.06624], [1.406386, 8.207717, 20.202075], [-1.456359, 11.853148, 13.930405], [-1.456359, 11.853148, 17.06624], [-1.456359, 11.853148, 20.202075], [2.943227, 3.998786, 12.362488], [2.943227, 3.998786, 15.498323], [2.943227, 3.998786, 18.634158], [-0.059293, 7.900984, 12.362488], [-0.059293, 7.900984, 15.498323], [-0.059293, 7.900984, 18.634158], [-0.059293, 7.900984, 0.0], [1.302342, 1.763107, 10.79457], [1.302342, 1.763107, 13.930405], [1.302342, 1.763107, 17.06624], [1.302342, 1.763107, 20.202075], [1.581592, 10.136662, 13.930405], [1.581592, 10.136662, 17.06624], [1.581592, 10.136662, 20.202075], [4.345082, 1.014422, 12.362488], [4.345082, 1.014422, 15.498323], [4.345082, 1.014422, 18.634158], [-1.461148, 10.885347, 12.362488], [-1.461148, 10.885347, 15.498323], [-1.461148, 10.885347, 18.634158], [-1.461148, 10.885347, 0.0], [0.007093, 4.787312, 10.79457], [0.007093, 4.787312, 13.930405], [0.007093, 4.787312, 17.06624], [0.007093, 4.787312, 20.202075], [2.876841, 7.112457, 13.930405], [2.876841, 7.112457, 17.06624], [2.876841, 7.112457, 20.202075]]}, "structure_after_relaxing_A": {"symbols": ["O", "O", "O", "O", "O", "O", "O", "O", "O", "O", "O", "O", "O", "O", "O", "O", "O", "O", "O", "O", "O", "O", "O", "O", "O", "O", "O", "O", "O", "O", "O", "O", "O", "O", "O", "O", "O", "O", "O", "O", "O", "O", "In", "In", "In", "In", "Ga", "Ga", "Ga", "Ga", "Ga", "Ga", "Al", "Al", "Al", "Al", "Ga", "Ga", "Ga", "Ga", "Ga", "Ga", "Ga", "Ga", "Ga", "Ga", "Ga", "Ga", "Ga", "Ga", "O", "O", "O", "O", "O", "O", "O", "O", "O", "O", "O", "O", "O", "O", "O", "O", "O", "O", "O", "O", "O", "O", "O", "O", "O", "O", "O", "O", "O", "O", "O", "O", "O", "O", "O", "O", "O", "O", "O", "O", "O", "O", "In", "In", "In", "In", "In", "In", "In", "Al", "Al", "Al", "Al", "Al", "Al", "Al", "Ga", "Ga", "Ga", "Ga", "Ga", "Ga", "Ga", "Ga", "Ga", "Ga", "Ga", "Ga", "Ga", "Ga"], "cell": [[5.809, 0.0, 0.0], [-2.925066, 11.899769, 0.0], [0.0, 0.0, 21.769993]], "positions": [[0.156031, 1.822026, -0.091854], [0.111888, 1.838431, 3.076533], [0.108369, 1.820526, 6.168326], [0.152657, 1.818494, 9.325972], [2.703197, 1.88599, 3.093645], [2.705071, 1.898684, 6.168326], [2.697831, 1.87959, 9.305991], [0.096209, 5.793011, -0.051764], [0.078144, 5.969376, 3.058872], [0.097661, 5.990014, 6.168326], [0.088586, 5.963856, 9.2874], [2.852501, 6.1455, 3.115651], [2.887297, 6.192791, 6.168326], [2.853978, 6.141322, 9.229098], [0.197854, 10.012408, -0.013506], [0.163379, 9.901518, 3.092097], [0.155158, 9.88106, 6.168326], [0.160149, 9.909285, 9.244474], [2.655355, 9.986313, 3.089878], [2.656668, 9.942785, 6.168326], [2.665346, 10.006636, 9.257255], [1.400491, 11.897722, 1.526096], [1.370911, 11.841044, 4.626245], [1.38076, 11.869498, 7.723572], [1.491129, 3.780657, 1.540009], [1.487696, 3.821811, 4.626245], [1.481538, 3.81284, 7.710696], [1.477351, 3.726111, 10.80374], [4.336085, 3.902189, 1.525836], [4.365185, 3.966412, 4.626245], [4.367632, 3.955924, 7.714962], [-1.333143, 8.03547, 1.696391], [-1.253187, 8.006634, 4.626245], [-1.251671, 7.986764, 7.691911], [-1.3257, 8.028167, 10.643934], [1.355172, 8.160957, 1.624759], [1.317648, 8.125497, 4.626245], [1.326221, 8.133128, 7.716693], [-1.458835, 11.778757, 1.541765], [-1.466552, 11.758752, 4.626245], [-1.461779, 11.768958, 7.706436], [-1.458665, 11.831068, 10.804081], [2.956414, 4.031939, -0.016029], [2.98617, 4.026592, 3.089886], [2.988538, 4.06399, 6.168326], [2.978525, 4.02221, 9.251968], [-0.052224, 7.931502, 3.124936], [-0.062183, 7.920304, 6.168326], [-0.051228, 7.935957, 9.208219], [1.270712, 1.76724, 1.509675], [1.283253, 1.776055, 4.626245], [1.271144, 1.773244, 7.729169], [1.541116, 10.075869, 1.533817], [1.506962, 10.015277, 4.626245], [1.515162, 10.043292, 7.726186], [1.548466, 10.077968, 10.815075], [4.32649, 0.987355, -0.034554], [4.310878, 0.955372, 3.090273], [4.30332, 0.946083, 6.168326], [4.328725, 0.975434, 9.273458], [-1.493405, 10.76826, 3.079426], [-1.503131, 10.758053, 6.168326], [-1.486127, 10.803211, 9.274323], [0.024391, 4.889439, 1.554528], [0.044103, 4.976214, 4.626245], [0.041915, 4.976557, 7.719357], [2.898286, 7.15723, 1.591115], [2.921489, 7.195474, 4.626245], [2.921297, 7.18341, 7.711186], [2.901468, 7.156655, 10.755122], [0.189592, 1.807431, 12.377078], [0.190585, 1.823605, 15.498323], [0.189917, 1.822358, 18.621085], [2.685662, 1.873984, 12.353322], [2.680949, 1.862334, 15.498323], [2.681084, 1.860236, 18.629483], [2.691977, 1.876211, -0.070834], [0.106447, 5.784786, 12.393765], [0.062675, 5.76862, 15.498323], [0.070152, 5.771564, 18.62224], [2.875796, 6.180396, 12.336752], [2.821259, 6.131149, 15.498323], [2.833694, 6.141237, 18.640381], [2.878511, 6.178606, 0.014521], [0.195252, 10.014236, 12.359741], [0.202985, 10.037435, 15.498323], [0.205029, 10.028973, 18.620969], [2.69392, 10.022751, 12.362387], [2.693349, 10.076164, 15.498323], [2.695278, 10.058499, 18.623083], [2.685069, 10.011175, -0.01569], [4.319424, -0.009201, 10.820188], [4.339121, 0.033582, 13.93133], [4.340293, 0.046621, 17.06624], [4.335788, 0.013407, 20.179729], [1.482509, 3.690251, 13.927924], [1.477548, 3.692052, 17.06624], [1.486679, 3.698038, 20.186603], [4.325671, 3.918339, 10.816294], [4.287737, 3.856059, 13.928871], [4.28986, 3.853941, 17.06624], [4.292016, 3.864743, 20.184148], [-1.400148, 8.055653, 13.916737], [-1.405926, 8.045828, 17.06624], [-1.408977, 8.08042, 20.211636], [1.36058, 8.167169, 10.719317], [1.393525, 8.201157, 13.922145], [1.406386, 8.207717, 17.06624], [1.388897, 8.195339, 20.201633], [-1.453959, 11.849167, 13.927663], [-1.456359, 11.853148, 17.06624], [-1.459001, 11.837178, 20.186606], [2.947479, 4.034132, 12.358309], [2.943227, 3.998786, 15.498323], [2.94284, 4.009062, 18.626838], [-0.079937, 7.887294, 12.318367], [-0.059293, 7.900984, 15.498323], [-0.065621, 7.892936, 18.638004], [-0.082693, 7.888847, 0.030708], [1.316582, 1.765859, 10.836809], [1.303456, 1.763774, 13.9355], [1.302342, 1.763107, 17.06624], [1.320606, 1.759333, 20.164017], [1.573091, 10.118052, 13.937798], [1.581592, 10.136662, 17.06624], [1.57112, 10.105424, 20.179376], [4.340515, 1.003387, 12.366522], [4.345082, 1.014422, 15.498323], [4.345858, 1.011918, 18.630561], [-1.472342, 10.86579, 12.372054], [-1.461148, 10.885347, 15.498323], [-1.461168, 10.867959, 18.620795], [-1.478171, 10.840643, -0.03886], [0.034715, 4.871555, 10.789507], [0.008817, 4.783695, 13.936538], [0.007093, 4.787312, 17.06624], [0.014287, 4.782661, 20.182521], [2.876532, 7.125664, 13.92755], [2.876841, 7.112457, 17.06624], [2.878481, 7.132714, 20.204359]]}}, "run_times": ["r²SCAN relaxation of a strained layer in the DFT code (20 atoms): 48 s on 16 vCPUs (AMD EPYC).", "r²SCAN bands and permittivity of a strained layer in the DFT code (20 atoms): 122 s on 16 vCPUs (AMD EPYC).", "r²SCAN, HSE06, dielectric-dependent hybrid and spin–orbit levels of a strained layer in the DFT code (20 atoms): 103 s on 16 vCPUs (AMD EPYC).", "r²SCAN relaxation of a strained layer in the DFT code (20 atoms): 29 s on 16 vCPUs (AMD EPYC).", "r²SCAN bands and permittivity of a strained layer in the DFT code (20 atoms): 294 s on 16 vCPUs (AMD EPYC).", "r²SCAN, HSE06, dielectric-dependent hybrid and spin–orbit levels of a strained layer in the DFT code (20 atoms): 62 s on 16 vCPUs (AMD EPYC).", "r²SCAN relaxation of the superlattice (140 atoms): 112 s on 16 vCPUs (AMD EPYC)."]}